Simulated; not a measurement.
{"step": "AlH(CH3)2* → AlH(CH3)* + CH3*", "covered_by": "N(CH3)2*, 6 in the cell, or 4.4 a nm²", "face": "γ-TiAl(110)", "about": "Part of a network of reactions for the thermal atomic layer deposition of TiAl on itself. The slab was cut from the crystal at rev-vdW-DF2's lattice (a = 2.808, c = 4.064 Å), and is 8.4 Å thick, with its lowest 57% of atoms held and Al outermost. Its indices are those of the usual four-atom cell, whose a is √2 times that one. In rev-vdW-DF2 it had the lowest surface energy, by only 1 to 3%, of 8 endings of 5 low-index faces that aren't polar, each in its smallest cell, at chemical potentials midway between those of the film's equilibria with its two neighbouring solids. In rev-vdW-DF2's tests of this slab with Cl, CO and an adatom, a finer k-mesh than the energies' moved an energy of adsorption by up to 0.02 eV (1.3%), a wider cell (where the site was the same) by 0.02 eV (1.4%), and more held layers by 0.09 eV (6.0%), where the percentages are of those energies' mean size. The film is taken to be this form of the crystal, though it may grow in another, or be amorphous. The clean slab has no moment in rev-vdW-DF2, but r²SCAN+rVV10 has a magnetic state that is 5 meV an atom lower, which isn't used.", "method": "Plane-wave PAW DFT in our DFT code. rev-vdW-DF2 made the structures and vibrations, from starts that learned potentials proposed, and r²SCAN+rVV10, optB88-vdW and RPBE are single points on those structures. optB88-vdW is close kin to rev-vdW-DF2, so their agreement shows little. RPBE has no dispersion, so it binds large fragments too weakly, to the slab and to each other. A star marks what is adsorbed. Energies are electronic, with no zero-point energy unless they say so. PET-MAD ran with D3 dispersion. The slab is Al48Ti36, with its lowest 48 atoms held, in a cell of 1.37 nm² by 27.5 Å, with a dipole correction. Its k-mesh is 2×2 shifted for structures and 3×3 for energies, which are extrapolated from a Gaussian smearing of 0.2 eV. Each energy had a search for lower electronic states. rev-vdW-DF2's also tested for a magnet, and the other methods have spin only where it found one. In a bond or a structure the slab's atoms are marked (s) and the layer's (l), and z is from the slab's highest atom under the layer alone. Atoms count as bonded within 1.22 times the sum of their covalent radii plus 0.1 Å, and hollows of different stacking aren't told apart. Wavenumbers are with the slab held still, so by the reduced mass the stretch of a bond to one of its atoms is too low, by up to about half where that atom is much the lighter. The layer is held still too, so the stretch of a heavy atom's bond to one of its light atoms can be several times too low. The layer's copies are spectators, and whatever the equation names is added to them. Every structure has that same count, which stay whole on the slab but are arranged anew, and its energy is taken against the layer alone, as its own search arranged it, which needn't be the lowest way. What is added can squeeze the spectators into the rest of a small cell, which can cost more than on a wide face at this coverage. Only a metal atom that is added, bare or in a complex, may bond to spectators, and not if one of its ligands is their like. Any other bond to one counts as another species, and so as another step. Whether such a layer would form, or last at a process's temperature, isn't tested here. Each reactant and product is at its lowest found, in a cell of its own with the whole layer. But AlH(CH3)2* was sought by landing the free molecule, so a lower form may lie behind a barrier. A path may pass through such a form, and the values still count from the given one.", "the_layer_alone_in_rev-vdW-DF2": {"copies_by_their_bonds": {"N to 2 Al": 4, "N to 1 Al": 2}}, "search": "The learned potential PET-MAD began 18 scans and 40 guesses with the bonds half made, tried tops in 64 further arrangements of the spectators, and refined the lowest. DFT tried 3 of its lowest paths, and a lower one may exist. Moves between sites, of the spectators too, are taken to be faster than the step.", "known_errors": ["Against 15 barriers of small molecules on Ru, Rh, Ir and NiAl, derived from measurements (three are those of functionals that match molecular beams, one of them RPBE), the mean absolute error was 0.41 eV (46% of the mean size) in rev-vdW-DF2, 0.50 (55%) in r²SCAN+rVV10, 0.35 (39%) in optB88-vdW and 0.16 (18%) in RPBE. On average rev-vdW-DF2 put the 7 from the gas 0.56 eV (77%) too low, the 5 splittings on the surface 0.29 eV (31%) too low and the 3 recombinations 0.28 eV (22%) too high. In rev-vdW-DF2, 29 differences between them of over 0.2 eV (0.87 on average) were 58% off, and 86% had the right sign. So rev-vdW-DF2 missed our pass mark (0.2 eV and 25%, with differences under 50% off and 85% right in sign). RPBE met it. Trends between faces are barely tested. No measured case had a halogen, a precursor or a large ligand, or was on Mo or a silicide.", "In all 26 whole reactions that were checked against tabulated enthalpies (of metal halides, carbonyls and RuO₄), all four methods put the way from the gaseous precursor to the film too far uphill, by a mean 1.6 to 1.9 eV a molecule (47% to 57% of the mean size). Their spread doesn't show this error, and how it's shared among the steps is unknown.", "That check is of clean faces. Among spectators only two values were checked, water's binding among O on Ru and CO's barrier to burning among O on Rh (with 0.44 of a layer, against the measured 0.5), and the mean absolute error was 0.18 eV (20% of the mean size) in rev-vdW-DF2, 0.33 (37%) in r²SCAN+rVV10, 0.18 (21%) in optB88-vdW and 0.27 (30%) in RPBE. These are too few for a pass.", "A lower arrangement may exist. A fragment that is no step's reactant has seldom had such a start.", "Of 161 random states and tops on covered faces, a search twice as long from another seed found one lower by over 0.1 eV for 29 (18%), by 1.12 eV at most, and only a higher one for 25. It found one for 1 of the 2 that had none.", "In 14 random cases with no spin in the narrower cells, VASP's r²SCAN+rVV10 gave the saddles' heights over their two ends within 0.008 eV of this program's on average (1.0% of their mean size), and 0.04 eV at worst."], "outcome": "On the lowest proposed path DFT couldn't converge this step's saddle, so the barrier is only an estimate, which may be too high or too low. The top is no stationary point: DFT relaxed it with its reacting coordinates held where PET-MAD's path was highest, and with springs on any other bond within the adsorbate that was about to part. ", "reaction_energy_eV": {"covered": {"rev-vdW-DF2": -0.86, "r²SCAN+rVV10": -0.88, "optB88-vdW": -0.89, "RPBE": -1.0, "range": "0.14 eV, 15% of their mean size (0.03 eV without RPBE)", "signs": "agree"}, "clean": {"rev-vdW-DF2": 0.09, "r²SCAN+rVV10": 0.14, "optB88-vdW": 0.01, "RPBE": -0.15}}, "entrance": "PET-MAD pressed the molecule through the layer onto the slab and lifted it off in several ways, and DFT relaxed only the highest point of the lowest one or two, with the height of its centre held and springs that keep its bonds from stretching far, which can raise it. A point whose layer then moved by over 0.8 Å is passed over, so the easiest way in may be lower. It lay 3.1 Å from the slab, and at 0.07 eV against the free molecule in rev-vdW-DF2. So no clear barrier over the gas was seen, but the potential may hide one further in. The layer moved by up to 0.5 Å in that relaxation, so a point further in may lie higher.", "in_rev-vdW-DF2": {"apart": {"AlH(CH3)2*": "Al to 2 Al and 2 Ti; C to 1 Al; H to 1 Ti", "AlH(CH3)*": "Al to 2 Al and 2 Ti; H to 1 Ti; Al to a spectator's N", "CH3*": "C to 1 Al"}, "at_the_top": {"bonds_to_the_slab_Å": {"Al1–Al(s)": [2.56, 2.69], "Al1–Ti(s)": [2.71, 2.73], "C6–Al(s)": [2.11, 2.38], "H10–Ti(s)": [1.85]}, "own_bonds_Å": {"Al1–C2": 2.0, "Al1–H10": 1.89}, "bader_charge_e": "not given, as its basins were doubtful", "work_function_eV": {"the_layer_alone": 3.45, "with_it": 3.59}, "wavenumbers_cm-1": "63 101 124 180 204 212 244 254 271 369 402 485 591 624 631 660 778 1164 1182 1327 1343 1382 1397 1407 2863 2920 2931 2989 2992 2997", "to_the_nearest_spectators_Å": ["H7–H(l) 1.71", "H5–H(l) 2.15", "H8–H(l) 2.28"]}}, "notes": ["The clean face's top is no saddle.", "Past the top further bonds part, to give Al(CH3)* + CH3* + H*, so the path doesn't end at the equation's products.", "In RPBE the reactant lies above the free molecule at this structure, so barriers and rates from that state mean little there."], "doubts": ["Some of these results are doubtful; see the notes after them."], "notes_on_the_results": {"doubts": ["In rev-vdW-DF2 3 of 5 starts of AlH(CH3)2* didn't stay as they were. The lowest of those became Al(CH3)2* + H*, 0.64 eV below the given state, which may be short-lived."]}, "run_times": ["a search for a fragment's layers with the learned potential PET-MAD (192 atoms): 5,707 s on 16 vCPUs (AMD EPYC).", "anneals by molecular dynamics, and relaxations with a learned potential, and not DFT (138 atoms): 104 s on one shared H100.", "relaxations with a learned potential, and not DFT (138 atoms): 2 s on one shared H100.", "rev-vdW-DF2 relaxation of a slab in our DFT code, 5 runs (138 atoms): 94 to 212 s each on 16 vCPUs (AMD EPYC).", "rev-vdW-DF2 single point on a slab in our DFT code, with a search for lower electronic states, 3 runs (138 to 148 atoms): 43 to 1,077 s each on 16 vCPUs (AMD EPYC, Intel Xeon).", "a search for a fragment's poses with the learned potential PET-MAD (94 atoms): 965 s on 16 vCPUs (AMD EPYC).", "a search for a step's saddles with the learned potential PET-MAD, 2 runs (94 to 148 atoms): 2,974 to 6,041 s each on 16 vCPUs (Intel Xeon).", "a search for a fragment's poses among spectators with the learned potential PET-MAD (148 atoms): 2,317 s on 16 vCPUs (Intel Xeon).", "rev-vdW-DF2 search for a saddle and its ends in our DFT code, with the learned potential PET-MAD choosing the steps (148 atoms): 3,823 s on 16 vCPUs (AMD EPYC).", "r²SCAN+rVV10 single point on a slab in our DFT code, with a search for lower electronic states, 2 runs (138 to 148 atoms): 279 to 307 s each on 16 vCPUs (AMD EPYC, Intel Xeon).", "optB88-vdW single point on a slab in our DFT code, with a search for lower electronic states, 2 runs (138 to 148 atoms): 68 to 78 s each on 16 vCPUs (AMD EPYC).", "RPBE single point on a slab in our DFT code, with a search for lower electronic states, 2 runs (138 to 148 atoms): 39 to 61 s each on 16 vCPUs (AMD EPYC).", "rev-vdW-DF2 force constants of an adsorbate by finite differences in our DFT code, 2 runs (148 atoms): 513 to 561 s each on 16 vCPUs (AMD EPYC)."]}